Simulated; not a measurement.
{"formula": "Ca5LaAg6", "space_group": "Cmmm", "property": "optical response and colour of a metal", "method": {"name": "r²SCAN", "program": "dft", "known_error": "In our tests on 21 metals, its reflectance near 633 nm missed the measured one by 4 percentage points in the median, but by 19 to 28 in copper, TiN and AuAl₂, and in an earlier test by 38 in VN."}, "notes": ["The spectrum is that of independent particles, without local fields or spin–orbit coupling. The free electrons' damping isn't calculated, but taken as 0.1 eV. The transitions between bands are smeared by 0.1 eV, and their lifetimes, which would smooth peaks and dips, are left out.", "A reflectance is a flat surface's at normal incidence, and the colour is that of its mirror reflection in daylight. They and ε are means over polarisations. The film is free-standing and has that mean ε, and the sunlight is AM1.5G. The sphere is far smaller than the wavelength, and a value for a range is a mean over photon energy. The dip is the lowest clear local minimum from 390 to 750 nm, and its place is only rough.", "r²SCAN puts the filled d bands of Ag too high, so any transitions from them begin too low, in a true metal by some tenths of an eV. r²SCAN misplaces the f levels of La, so the transitions from or to them are unreliable.", "The lowest plasmon is taken as the first energy at which ε₁ rises through zero with an ε₂ under 2, or under 5 if that zero is sharp. The strongest peak of energy loss can lie far higher. Over 8 eV ε₁ often grazes zero, so the plasmon can be many eV wide, and another zero could have counted. Its energy hasn't been tested against measurement."], "values": {"unscreened_plasma_energy_of_free_electrons_eV": 4.27, "least_unscreened_plasma_energy_over_polarisations_eV": 4.0, "polarisation_of_plasmon_and_onset": "along c", "lowest_plasmon_eV": 10.21, "interband_onset_eV": null, "reflectance_percent": {"450 nm": 54, "550 nm": 58, "633 nm": 48, "650 nm": 45}, "permittivity_at_633_nm": {"ε1": -1.7, "ε2": 11}, "dip_in_reflectance": {"wavelength_nm": 670, "reflectance_percent": 42}, "interband_ε2": {"0.5 eV": 81, "0.75 eV": 25, "1 eV": 11, "1.25 eV": 6.0, "1.5 eV": 4.8, "2 eV": 11, "3 eV": 4.1, "5 eV": 3.5}, "plasmonic_quality_−ε1/ε2_at_633_nm": 0.16, "colour_CIELAB": {"L*": 80, "a*": -8, "b*": 2, "C*": 8}, "sunlight_absorbed_by_an_opaque_piece_percent": 33, "daylight_through_a_10_nm_film_percent": 39, "width_of_hyperbolic_range_eV": 0.0, "absorption_of_a_small_sphere_in_water_um2_per_um3": {"400 to 700 nm": 41, "700 to 1350 nm": 10}, "mean_interband_ε2_from_800_to_2500_nm": 19}, "structure": {"cell": {"a": 5.264, "b": 15.706, "c": 7.392}, "sites": [["Ca", "2a", 0, 0, 0], ["Ca", "4i", 0, 0.3351, 0], ["Ca", "4j", 0, 0.3306, 0.5], ["La", "2d", 0, 0, 0.5], ["Ag", "4l", 0, 0.5, 0.2538], ["Ag", "8n", 0, 0.1665, 0.2451]], "relaxed_in": "r²SCAN", "starting_structure": "a calculated one from the Alexandria database"}, "ground_state": {"method": "r²SCAN", "program": "dft", "energy_above_hull_meV_per_atom": 25, "magnetic_order": "none"}, "notes_on_the_results": {"notes": ["The free electrons' plasma energy is 4.27 eV (4.3 along a, 4.0 along b and 4.5 along c). The plasmon is given for light polarised along c, where the crystal conducts best. That polarisation's ε₁ first rises through zero at 3.75 eV, but with an ε₂ of 4.0 that is too damped to count as a plasmon. With such a loss a zero counts only if its width is under a fifth of its energy, and this one's width is 2.67 eV. The lowest zero that is sharp, or has little loss, is the plasmon at 10.21 eV.", "Up to 8 eV, the mean ε₂ of the transitions between bands has local peaks of 12 at 2.1 eV and 4.9 at 4.4 eV. For light polarised along c, the ε₂ of the transitions between bands is already over 1 at 0.3 eV, the lowest energy that is looked at, so no onset is given. A clear window, in which it stays under 1 just above the plasmon, is looked for only where the plasmon lies under 5 eV.", "At 633 nm, depending on the polarisation, it reflects 45% along a, 49% along b and 49% along c, a contrast of 5 points by the unrounded values.", "Between 0.5 and 5 eV, a small sphere of it in water absorbs with its most prominent peak at 3.10 eV, where its cross-section for each volume is 78 μm² per μm³ and ε is −2.1 + 3.4i. The sphere's plasmon needs ε₁ near −3.5 and a small ε₂.", "From 4.29 eV to 4.57 eV, ε₁ is negative for one polarisation and positive for another, and that is the widest of several such stretches. But to count as hyperbolic it has to be larger in size than ε₂ in both, and no such range is 0.05 eV wide. Within that stretch it comes nearest at 4.37 eV, where ε is 0.30 + 5.2i along a, 0.38 + 4.7i along b and −0.42 + 4.8i along c."]}, "run_times": {"this_property": ["r²SCAN single point with independent-particle optics (12 atoms, 192 k-points, 96-point k-mesh for the optics, 212 bands, k·p interpolation between the k-points): 2.5 min on 4 vCPUs (AMD EPYC)."]}}